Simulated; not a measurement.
{"formula": "Pd3Pt", "space_group": "I4/mmm", "property": "magnetic ground state among collinear orders", "method": {"name": "r²SCAN", "program": "dft", "known_error": "On metals with no moment on V to Ni or in an f shell in our tests, it told rightly whether a magnet has a net moment or is an antiferromagnet in 4 of 7, gave moments to 7 of 18 that have no magnetic order, and made weak magnets' moments several times too large. Its competing phases and elements may have used any of our builds. Put on one zero, their energies agreed within 0.13 meV per atom in nine of ten, but about one magnetic run in fifty ended in another state."}, "notes": ["The moments are spins alone, and a site's is that within a sphere whose radius is about 0.4 of its atom's shortest bond.", "A label such as Pd1 counts that element's sites, in the structure's order.", "The values with spin–orbit coupling rest on a further run, with no atom moved and the spins started along c. All the others leave it out.", "The magnetic orders were compared without spin–orbit coupling, which is strong on Pt, and can change which is lowest."], "caution": "Some of these results are doubtful; see the notes after them.", "structure": {"cell": {"a": 3.916, "c": 7.842}, "sites": [["Pd", "2a", 0, 0, 0], ["Pd", "4d", 0, 0.5, 0.25], ["Pt", "2b", 0, 0, 0.5]], "relaxed_in": "r²SCAN", "starting_structure": "a calculated one from the Alexandria database"}, "values": {"magnetic_order": "ferromagnetic", "kind_of_order_is_decided_in_this_method": true, "net_moment_μB_per_formula_unit": 1.79, "magnetisation_T": 0.35, "site_moments_μB": {"Pd1": 0.39, "Pd2": 0.45, "Pt": 0.56}, "spin_polarisation_at_fermi_level_percent": -56, "with_spin_orbit": {"sizes_of_spin_moments_μB": {"Pd": 0.31, "Pt": 0.39}, "net_spin_moment_μB_per_formula_unit": 1.27}, "without_it_on_the_same_k_points": {"sizes_of_spin_moments_μB": {"Pd": 0.42, "Pt": 0.54}, "net_spin_moment_μB_per_formula_unit": 1.72}, "list_of_orders": [{"order": "parallel spins", "energy_meV_per_magnetic_atom": 0}, {"order": "no moments", "energy_meV_per_magnetic_atom": 9.5}]}, "ground_state": {"method": "r²SCAN", "program": "dft", "energy_above_hull_meV_per_atom": 4}, "notes_on_the_results": {"notes": ["By their coarse meshes of k-points, the list's energies can be several meV off.", "The polarisation is averaged over about 0.1 eV, and is negative since it favours the minority spin.", "DFT often gives a metal weak moments that the real one lacks, so this one's may not be real.", "This is the lowest state found from 15 collinear starts. The list's distances and energies, per Pd or Pt atom, are from rougher runs with fewer k-points, on the structure relaxed from parallel spins. With the two compared states relaxed and with the full k-points, the best other state lies 11.0 meV per Pd or Pt atom higher."]}}